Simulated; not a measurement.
{"formula": "Ti2Sn", "space_group": "P6_3/mmc", "property": "shifts of the vibrations at Γ with pressure", "method": {"name": "harmonic modes at Γ, from force constants by perturbation theory in r²SCAN, in cells with 2% less and more volume, with the shape and atoms relaxed", "program": "The DFT code, with our own scripts for the modes and their slopes", "known_error": "In our only test on a metal, Sb, the slope was nearly twice the measured one, while in 14 insulators without moments, half of 62 measured slopes, all under 10 cm⁻¹ per GPa, were met within 0.4."}, "notes": ["A Grüneisen parameter is −d ln ν/d ln V, and a slope is that times the frequency over the bulk modulus, both at zero pressure and 0 K.", "In our tests, two codes' Grüneisen parameters differed by up to 0.15 for lines above 170 cm⁻¹, and mostly by up to 0.4 for those from 90 to 150, and none under 90 was compared. For a line near 90 cm⁻¹ that pressure softens fast, they were −5.9 and −4.4.", "The k-points can move a metal's low modes far: in our tests a denser mesh raised one by half in one metal, and made a large imaginary one real in another.", "The values leave out spin–orbit coupling.", "The remaining notes are on the crystal's structure and ground state.", "A real form can lie above another if it is made at high pressure or temperature. DFT can also misrank two forms, as r²SCAN puts rutile above anatase, and hcp Co above bcc."], "caution": "Some of these results are doubtful; see the notes after them.", "structure": {"cell": {"a": 4.734, "c": 5.626}, "sites": [["Ti", "2a", 0, 0, 0], ["Ti", "2c", "1/3", "2/3", 0.25], ["Sn", "2d", "1/3", "2/3", 0.75]], "relaxed_in": "r²SCAN", "starting_structure": "a measured one from the Crystallography Open Database"}, "values": {"highest_mode_slope_cm-1_per_GPa": 3.8, "highest_mode_gruneisen_parameter": 1.62, "least_gruneisen_parameter_of_modes_from_50_cm-1": 0.1, "modes": [{"frequency_cm-1": 80, "symmetry": "B1g", "allowed_in": "neither Raman nor infrared", "gruneisen_parameter": 0.1, "slope_cm-1_per_GPa": 0.1, "kinetic_energy_and_motion": "Sn 60%, Ti 40%"}, {"frequency_cm-1": 106, "symmetry": "E2g", "allowed_in": "Raman", "gruneisen_parameter": 1.6, "slope_cm-1_per_GPa": 1.4, "kinetic_energy_and_motion": "Sn 75%, Ti 25%"}, {"frequency_cm-1": 147, "symmetry": "E1u", "allowed_in": "infrared", "gruneisen_parameter": 3.5, "slope_cm-1_per_GPa": 4.2, "kinetic_energy_and_motion": "Ti 92%"}, {"frequency_cm-1": 178, "symmetry": "A2u", "allowed_in": "infrared", "gruneisen_parameter": 1.72, "slope_cm-1_per_GPa": 2.5, "kinetic_energy_and_motion": "Ti 68%, Sn 32%"}, {"frequency_cm-1": 188, "symmetry": "E2u", "allowed_in": "neither Raman nor infrared", "gruneisen_parameter": 2.01, "slope_cm-1_per_GPa": 3.1, "kinetic_energy_and_motion": "Ti 100%"}, {"frequency_cm-1": 233, "symmetry": "E1u", "allowed_in": "infrared", "gruneisen_parameter": 1.68, "slope_cm-1_per_GPa": 3.2, "kinetic_energy_and_motion": "Ti 64%, Sn 36%"}, {"frequency_cm-1": 245, "symmetry": "B1g", "allowed_in": "neither Raman nor infrared", "gruneisen_parameter": 1.91, "slope_cm-1_per_GPa": 3.9, "kinetic_energy_and_motion": "Ti 60%, Sn 40%"}, {"frequency_cm-1": 256, "symmetry": "B2u", "allowed_in": "neither Raman nor infrared", "gruneisen_parameter": 1.69, "slope_cm-1_per_GPa": 3.6, "kinetic_energy_and_motion": "Ti 100%"}, {"frequency_cm-1": 265, "symmetry": "E2g", "allowed_in": "Raman", "gruneisen_parameter": 1.68, "slope_cm-1_per_GPa": 3.7, "kinetic_energy_and_motion": "Ti 75%, Sn 25%"}, {"frequency_cm-1": 284, "symmetry": "A2u", "allowed_in": "infrared", "gruneisen_parameter": 1.62, "slope_cm-1_per_GPa": 3.8, "kinetic_energy_and_motion": "Ti 88%"}], "bulk_modulus_GPa": 121, "percent_change_of_axes_for_1_percent_of_volume": {"a": 0.32, "c": 0.36}}, "ground_state": {"method": "r²SCAN", "program": "dft", "energy_above_hull_meV_per_atom": 13, "magnetic_order": "none"}, "notes_on_the_results": {"notes": ["If it's really a metal, free electrons largely hide the infrared lines.", "A separate calculation of its harmonic spectrum, by frozen waves, found no imaginary mode at its own wavevectors.", "The remaining notes are on the crystal's structure and ground state.", "The crystal lies 13 meV per atom above another structure of this formula, one from the Materials Project in space group P6_3/mmc, which starts out like this one and relaxes to a lower minimum."]}, "run_times": {"this_property": ["r²SCAN relaxation in a fixed cell, 5 runs (6 atoms, 1,089 k-points, 1 step): 6 to 10 s each on 16 vCPUs (AMD EPYC), summing to 37 s.", "r²SCAN DFPT Γ-point phonons with their ground state, 3 runs (6 atoms, 1,089 k-points): 1.9 to 3.1 min each on 16 vCPUs (AMD EPYC), summing to 7.8 min.", "Together these used 2.2 vCPU-hours."]}}